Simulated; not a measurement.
{"formula": "Na5WO4N", "space_group": "Cmc2_1", "property": "Bader charges", "method": {"name": "r²SCAN, with Bader's analysis of the density", "program": "our DFT code", "known_error": "In our tests on over 100 crystals, our DFT code's and VASP's mean charges of an element differed by 0.01 e in the median, and by about 0.3 e at most, in perchlorates, where our DFT code's match a calculation with all the electrons."}, "notes": ["A Bader charge is not an oxidation state: in a salt it's usually smaller, and in an alloy it also counts how the atoms share the space.", "Our own script averages the atoms' charges, and gives any maximum of the density on a bond between two like atoms of a non-metal or metalloid to those atoms.", "The values leave out spin–orbit coupling.", "The remaining notes are on the crystal's structure and ground state.", "In a wide-gap oxide of Ti, V, Nb, Ta, Mo or W, the gap in r²SCAN is typically 0 to 15% below the measured edge of absorption, by our tests."], "values": {"mean_charges_e": {"Na": 0.86, "W": 2.75, "O": -1.38, "N": -1.52}, "mean_basin_volumes_Å3": {"Na": 8.7, "W": 11.1, "O": 17.6, "N": 24.0}}, "structure": {"cell": {"a": 9.808, "b": 5.758, "c": 10.557}, "sites": [["Na", "4a", 0, 0.0878, 0], ["Na", "8b", 0.1848, 0.1511, 0.2308], ["Na", "8b", 0.1919, 0.4816, 0.4799], ["W", "4a", 0, 0.2906, 0.7156], ["O", "8b", 0.1354, 0.2221, 0.8459], ["O", "8b", 0.1366, 0.1691, 0.6012], ["N", "4a", 0, 0.4057, 0.1859]], "relaxed_in": "r²SCAN", "starting_structure": "a calculated one from the Materials Project"}, "ground_state": {"method": "r²SCAN", "program": "our DFT code", "energy_above_hull_meV_per_atom": 0, "magnetic_order": "none"}, "run_times": {"this_property": ["Our DFT code, r²SCAN single point with Bader charges (22 atoms, 144 k-points): 35 s on 4 vCPUs (AMD EPYC)."]}}